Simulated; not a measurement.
{"formula": "Y5Zr3N8", "space_group": "R-3m", "property": "surface energy and work function", "of": {"face": "(0 1 -1 2)", "terminations": ["Y2Zr2N4, with Y3ZrN4 at 2.38 Å beneath it as cut", "Y3ZrN4, with Y2Zr2N4 at 2.38 Å beneath it as cut"]}, "method": {"name": "r²SCAN on a slab", "program": "dft", "known_error": "In our r²SCAN tests, work functions were 0.2 eV too low on average and up to 0.7 (37 faces of 16 crystals), and five elements' mean surface energies within 21% of measurement; compounds' are untested."}, "notes": ["The surface stress is rough: in our test on one face of a metal, it went from 0.8 to 1.9 N/m with the mesh and the thickness.", "The slab's two sides differ, so its energy and stress are their means, and any pair of numbers is in the order of the terminations.", "The slab is bare and stoichiometric. A learned potential (PET-OMat) chose its cut and starting positions, from which r²SCAN relaxed it, with its middle held. A reconstruction may have been missed, and no other thickness was tried."], "values": {"mean_surface_energy_J_per_m2": 1.32, "work_function_eV": [1.83, 1.6], "mean_tensile_surface_stress_averaged_over_directions_N_per_m": 2.7, "outer_atoms_move_out_from_slab_middle_A": [{"N": -0.02, "Zr": -0.17, "Y": -0.01}, {"N": -0.07, "Zr": -0.21, "Y": -0.02}]}, "structure": {"cell": {"a": 6.719, "c": 16.553}, "sites": [["Y", "3a", 0, 0, 0], ["Y", "3b", 0, 0, 0.5], ["Y", "9d", 0.5, 0, 0.5], ["Zr", "9e", 0.5, 0, 0], ["N", "6c", 0, 0, 0.2561], ["N", "18h", 0.1618, 0.8382, 0.5882]], "relaxed_in": "r²SCAN", "starting_structure": "a calculated one from the Alexandria database", "slab": {"atoms": 48, "thickness_A": 14.3, "surface_cell": {"a": 6.72, "b": 6.74, "gamma": 90.0}}}, "ground_state": {"method": "r²SCAN", "program": "dft", "energy_above_hull_meV_per_atom": 4, "magnetic_order": "none"}, "notes_on_the_results": {"notes": ["The cut breaks 17.7 Y–Zr (3.36 to 3.37 Å), 13.2 Y–Y (3.36 to 3.37 Å), 11.0 Y–N (2.38 to 2.45 Å), 6.6 Zr–N (2.31 to 2.32 Å) and 4.4 Zr–Zr (3.36 Å) bonds per nm², for the two new faces together."]}, "run_times": {"this_property": ["The learned potential PET-OMat, first guess at the structure, which DFT may not use (16 atoms): 12 s on 4 vCPUs (AMD EPYC).", "The learned potential PET-OMat, screening and relaxations of candidate slabs, 3 runs (at most 112 atoms): from 30 s (1 face) to 2.8 min (13 faces) on 16 vCPUs, summing to 3.9 min.", "r²SCAN relaxation in a fixed cell (48 atoms, 36 k-points, cell with vacuum, 7 steps): 76 s on 16 vCPUs (AMD EPYC).", "r²SCAN single point (48 atoms, 81 k-points, cell with vacuum): 5 s on one H100 GPU.", "r²SCAN single point (16 atoms, 1,134 k-points): 96 s on 4 vCPUs (AMD EPYC 9R45).", "r²SCAN relaxation in a fixed cell, 2 runs (32 atoms, 36 k-points, cell with vacuum): 43 s (5 steps) and 78 s (6 steps) on 16 vCPUs (AMD EPYC).", "r²SCAN single point, 4 runs: from 26 s (16 atoms, 972 k-points) to 84 s (32 atoms, 81 k-points, cell with vacuum) on 16 vCPUs (AMD EPYC), summing to 3.4 min.", "Together these used 2.9 vCPU-hours and 5 s of an H100.", "These runs were for 3 cuts of its faces together."]}}